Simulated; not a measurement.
{"series": "recombinative desorption, as the site changes (reaction: Cl* + H* → HCl(g); crystal: Si; face: (001)-2×1; cover of the other sites: H; site's atoms: Si and Ge)", "what_changes": "the site", "about": "These values are gathered from the members' own records, and the series may have further members that aren't given here. A pair of members is compared in the methods that have both. The methods disagree on it if two put it in opposite orders, each by more than any stated margin, and it's otherwise too close to tell if one is within that margin. Signs are counted likewise. A percentage is null where the mean size is within the margin. Agreement between methods doesn't show that they're right.", "quantities": [{"quantity": "the barrier from the lowest earlier minimum on the surface to the saddle, in eV", "methods_and_checks": [{"for": ["at facing atoms of two dimer rows (Si–Cl and Ge–H)"], "about": "Plane-wave PAW DFT on slabs in the DFT code, with no zero-point terms. A learned potential proposed the structures, r²SCAN+rVV10 converged them, and any other method is a single point on those. This sort of step missed our check against measurements. Against 6 measured barriers to the desorption of H₂ from Si, Ge and diamond, and of HCl and HBr from Ge, with zero-point terms added and the lowest of our mechanisms for each, r²SCAN+rVV10 was off by 0.33 eV on average (15% of their mean size), and too high in 4. On the same structures the error was 0.34 eV (15%) in HSE06-D3(BJ), 0.43 eV (19%) in rev-vdW-DF2, 0.49 eV (21%) in RPBE. Of 8 differences over 0.3 eV between those cases, r²SCAN+rVV10 had the right sign in 8, and was off by 0.63 eV (39%) on average. Most of the references rest on desorption peaks with an assumed prefactor, and are uncertain by about 15%. The largest misses, on diamond, are each for one mechanism. RPBE has no dispersion term, so can put a state that dispersion binds, as it does a large adsorbed molecule, far too high. The methods' agreement is therefore also counted without it."}, {"for": ["at neighbouring atoms of two dimers in one row (Si–Cl and Ge–H)", "at the two atoms of one dimer (Si–Cl and Ge–H)", "with both atoms from the first of two neighbouring top atoms that aren't dimerised (SiH–Cl and GeH–H)", "with one atom from each of two neighbouring top atoms that aren't dimerised (SiH–Cl and GeH–H)"], "about": "Plane-wave PAW DFT on slabs in the DFT code, with no zero-point terms. A learned potential proposed the structures, r²SCAN+rVV10 converged them, and any other method is a single point on those. This sort of step missed our check against measurements. Against 6 measured barriers to the desorption of H₂ from Si, Ge and diamond, and of HCl and HBr from Ge, with zero-point terms added and the lowest of our mechanisms for each, r²SCAN+rVV10 was off by 0.33 eV on average (15% of their mean size), and too high in 4. On the same structures the error was 0.34 eV (15%) in HSE06-D3(BJ), 0.43 eV (19%) in rev-vdW-DF2, 0.49 eV (21%) in RPBE. Of 8 differences over 0.3 eV between those cases, r²SCAN+rVV10 had the right sign in 8, and was off by 0.63 eV (39%) on average. Most of the references rest on desorption peaks with an assumed prefactor, and are uncertain by about 15%. The largest misses, on diamond, are each for one mechanism. RPBE has no dispersion term, so can put a state that dispersion binds, as it does a large adsorbed molecule, far too high. The methods' agreement is therefore also counted without it. A value “on a cluster” is a hybrid's on the slab, corrected to the named method on a cluster that is cut from it, and so isn't independent of that hybrid's."}], "members": [{"member": "at facing atoms of two dimer rows (Si–Cl and Ge–H)", "note": "No saddle was found, and the barrier is unknown."}, {"member": "at neighbouring atoms of two dimers in one row (Si–Cl and Ge–H)", "note": "The path rises with no saddle."}, {"member": "at the two atoms of one dimer (Si–Cl and Ge–H)", "note": "The path rises with no saddle."}, {"member": "with both atoms from the first of two neighbouring top atoms that aren't dimerised (SiH–Cl and GeH–H)", "r²SCAN+rVV10": 2.68, "CCSD(T) on a cluster": 2.96, "HSE06-D3(BJ)": 2.69, "rev-vdW-DF2": 2.43, "RPBE": 2.32, "ωB97M-V": 2.96}, {"member": "with one atom from each of two neighbouring top atoms that aren't dimerised (SiH–Cl and GeH–H)", "r²SCAN+rVV10": 1.99, "CCSD(T) on a cluster": 2.26, "HSE06-D3(BJ)": 2.06, "rev-vdW-DF2": 1.82, "RPBE": 1.86, "ωB97M-V": 2.25}], "agreement": {"margin": 0.03, "all methods but CCSD(T) on a cluster and RPBE": {"on_each_member's_sign": {"agree": 2, "disagree": 0}, "on_each_pair's_order": {"agree": 1, "disagree": 0}}, "all methods": {"on_each_member's_sign": {"agree": 2, "disagree": 0}, "on_each_pair's_order": {"agree": 1, "disagree": 0}}, "HSE06-D3(BJ) against r²SCAN+rVV10": {"on_each_member's_sign": {"agree": 2, "disagree": 0}, "on_each_pair's_order": {"agree": 1, "disagree": 0}, "mean_difference": 0.04, "mean_absolute_difference_as_percent_of_the_mean_size": 1.7, "mean_absolute_difference_in_changes_between_members_as_percent_of_their_mean_size": 8.7}, "rev-vdW-DF2 against r²SCAN+rVV10": {"on_each_member's_sign": {"agree": 2, "disagree": 0}, "on_each_pair's_order": {"agree": 1, "disagree": 0}, "mean_difference": -0.21, "mean_absolute_difference_as_percent_of_the_mean_size": 9.0, "mean_absolute_difference_in_changes_between_members_as_percent_of_their_mean_size": 11.6}, "ωB97M-V against r²SCAN+rVV10": {"on_each_member's_sign": {"agree": 2, "disagree": 0}, "on_each_pair's_order": {"agree": 1, "disagree": 0}, "mean_difference": 0.27, "mean_absolute_difference_as_percent_of_the_mean_size": 11.6, "mean_absolute_difference_in_changes_between_members_as_percent_of_their_mean_size": 2.9}, "CCSD(T) on a cluster against r²SCAN+rVV10": {"on_each_member's_sign": {"agree": 2, "disagree": 0}, "on_each_pair's_order": {"agree": 1, "disagree": 0}, "mean_difference": 0.275, "mean_absolute_difference_as_percent_of_the_mean_size": 11.8, "mean_absolute_difference_in_changes_between_members_as_percent_of_their_mean_size": 1.4}, "RPBE against r²SCAN+rVV10": {"on_each_member's_sign": {"agree": 2, "disagree": 0}, "on_each_pair's_order": {"agree": 1, "disagree": 0}, "mean_difference": -0.245, "mean_absolute_difference_as_percent_of_the_mean_size": 10.5, "mean_absolute_difference_in_changes_between_members_as_percent_of_their_mean_size": 33.3}}}, {"quantity": "the largest rise on the whole way from the reactants to the products, any desorption included, in eV", "methods_and_checks": [{"for": ["at facing atoms of two dimer rows (Si–Cl and Ge–H)"], "about": "Plane-wave PAW DFT on slabs in the DFT code, with no zero-point terms. A learned potential proposed the structures, r²SCAN+rVV10 converged them, and any other method is a single point on those. This sort of step missed our check against measurements. Against 6 measured barriers to the desorption of H₂ from Si, Ge and diamond, and of HCl and HBr from Ge, with zero-point terms added and the lowest of our mechanisms for each, r²SCAN+rVV10 was off by 0.33 eV on average (15% of their mean size), and too high in 4. On the same structures the error was 0.34 eV (15%) in HSE06-D3(BJ), 0.43 eV (19%) in rev-vdW-DF2, 0.49 eV (21%) in RPBE. Of 8 differences over 0.3 eV between those cases, r²SCAN+rVV10 had the right sign in 8, and was off by 0.63 eV (39%) on average. Most of the references rest on desorption peaks with an assumed prefactor, and are uncertain by about 15%. The largest misses, on diamond, are each for one mechanism. RPBE has no dispersion term, so can put a state that dispersion binds, as it does a large adsorbed molecule, far too high. The methods' agreement is therefore also counted without it."}, {"for": ["at neighbouring atoms of two dimers in one row (Si–Cl and Ge–H)", "at the two atoms of one dimer (Si–Cl and Ge–H)", "with both atoms from the first of two neighbouring top atoms that aren't dimerised (SiH–Cl and GeH–H)", "with one atom from each of two neighbouring top atoms that aren't dimerised (SiH–Cl and GeH–H)"], "about": "Plane-wave PAW DFT on slabs in the DFT code, with no zero-point terms. A learned potential proposed the structures, r²SCAN+rVV10 converged them, and any other method is a single point on those. This sort of step missed our check against measurements. Against 6 measured barriers to the desorption of H₂ from Si, Ge and diamond, and of HCl and HBr from Ge, with zero-point terms added and the lowest of our mechanisms for each, r²SCAN+rVV10 was off by 0.33 eV on average (15% of their mean size), and too high in 4. On the same structures the error was 0.34 eV (15%) in HSE06-D3(BJ), 0.43 eV (19%) in rev-vdW-DF2, 0.49 eV (21%) in RPBE. Of 8 differences over 0.3 eV between those cases, r²SCAN+rVV10 had the right sign in 8, and was off by 0.63 eV (39%) on average. Most of the references rest on desorption peaks with an assumed prefactor, and are uncertain by about 15%. The largest misses, on diamond, are each for one mechanism. RPBE has no dispersion term, so can put a state that dispersion binds, as it does a large adsorbed molecule, far too high. The methods' agreement is therefore also counted without it. A value “on a cluster” is a hybrid's on the slab, corrected to the named method on a cluster that is cut from it, and so isn't independent of that hybrid's."}], "members": [{"member": "at facing atoms of two dimer rows (Si–Cl and Ge–H)", "note": "No saddle was found, and the barrier is unknown."}, {"member": "at neighbouring atoms of two dimers in one row (Si–Cl and Ge–H)", "note": "No saddle was found. Its own record lists a doubt.", "r²SCAN+rVV10": 2.86, "HSE06-D3(BJ)": 2.87, "rev-vdW-DF2": 2.74, "RPBE": 2.4}, {"member": "at the two atoms of one dimer (Si–Cl and Ge–H)", "note": "No saddle was found.", "r²SCAN+rVV10": 2.7, "CCSD(T) on a cluster": 2.7, "HSE06-D3(BJ)": 2.66, "rev-vdW-DF2": 2.38, "RPBE": 2.05, "ωB97M-V": 2.8}, {"member": "with both atoms from the first of two neighbouring top atoms that aren't dimerised (SiH–Cl and GeH–H)", "r²SCAN+rVV10": 2.68, "CCSD(T) on a cluster": 2.96, "HSE06-D3(BJ)": 2.69, "rev-vdW-DF2": 2.43, "RPBE": 2.32, "ωB97M-V": 2.96}, {"member": "with one atom from each of two neighbouring top atoms that aren't dimerised (SiH–Cl and GeH–H)", "r²SCAN+rVV10": 1.99, "CCSD(T) on a cluster": 2.26, "HSE06-D3(BJ)": 2.06, "rev-vdW-DF2": 1.82, "RPBE": 1.86, "ωB97M-V": 2.25}], "agreement": {"margin": 0.03, "all methods but RPBE and CCSD(T) on a cluster": {"on_each_member's_sign": {"agree": 4, "disagree": 0}, "on_each_pair's_order": {"agree": 5, "disagree": 0, "too_close_to_tell": 1}}, "all methods": {"on_each_member's_sign": {"agree": 4, "disagree": 0}, "on_each_pair's_order": {"agree": 5, "disagree": 0, "too_close_to_tell": 1}}, "HSE06-D3(BJ) against r²SCAN+rVV10": {"on_each_member's_sign": {"agree": 4, "disagree": 0}, "on_each_pair's_order": {"agree": 5, "disagree": 0, "too_close_to_tell": 1}, "mean_difference": 0.0125, "mean_absolute_difference_as_percent_of_the_mean_size": 1.3, "mean_absolute_difference_in_changes_between_members_as_percent_of_their_mean_size": 12.5}, "rev-vdW-DF2 against r²SCAN+rVV10": {"on_each_member's_sign": {"agree": 4, "disagree": 0}, "on_each_pair's_order": {"agree": 5, "disagree": 0, "too_close_to_tell": 1}, "mean_difference": -0.215, "mean_absolute_difference_as_percent_of_the_mean_size": 8.4, "mean_absolute_difference_in_changes_between_members_as_percent_of_their_mean_size": 25.9}, "ωB97M-V against r²SCAN+rVV10": {"on_each_member's_sign": {"agree": 3, "disagree": 0}, "on_each_pair's_order": {"agree": 2, "disagree": 0, "too_close_to_tell": 1}, "mean_difference": 0.213, "mean_absolute_difference_as_percent_of_the_mean_size": 8.7, "mean_absolute_difference_in_changes_between_members_as_percent_of_their_mean_size": 25.4}, "RPBE against r²SCAN+rVV10": {"on_each_member's_sign": {"agree": 4, "disagree": 0}, "on_each_pair's_order": {"agree": 5, "disagree": 0, "too_close_to_tell": 1}, "mean_difference": -0.4, "mean_absolute_difference_as_percent_of_the_mean_size": 15.6, "mean_absolute_difference_in_changes_between_members_as_percent_of_their_mean_size": 63.1}, "CCSD(T) on a cluster against r²SCAN+rVV10": {"on_each_member's_sign": {"agree": 3, "disagree": 0}, "on_each_pair's_order": {"agree": 2, "disagree": 0, "too_close_to_tell": 1}, "mean_difference": 0.183, "mean_absolute_difference_as_percent_of_the_mean_size": 7.5, "mean_absolute_difference_in_changes_between_members_as_percent_of_their_mean_size": 39.4}}}, {"quantity": "the reaction energy, in eV", "methods_and_checks": [{"for": ["at facing atoms of two dimer rows (Si–Cl and Ge–H)"], "about": "Plane-wave PAW DFT on slabs in the DFT code, with no zero-point terms. A learned potential proposed the structures, r²SCAN+rVV10 converged them, and any other method is a single point on those. This sort of step missed our check against measurements. Against 6 measured barriers to the desorption of H₂ from Si, Ge and diamond, and of HCl and HBr from Ge, with zero-point terms added and the lowest of our mechanisms for each, r²SCAN+rVV10 was off by 0.33 eV on average (15% of their mean size), and too high in 4. On the same structures the error was 0.34 eV (15%) in HSE06-D3(BJ), 0.43 eV (19%) in rev-vdW-DF2, 0.49 eV (21%) in RPBE. Of 8 differences over 0.3 eV between those cases, r²SCAN+rVV10 had the right sign in 8, and was off by 0.63 eV (39%) on average. Most of the references rest on desorption peaks with an assumed prefactor, and are uncertain by about 15%. The largest misses, on diamond, are each for one mechanism. RPBE has no dispersion term, so can put a state that dispersion binds, as it does a large adsorbed molecule, far too high. The methods' agreement is therefore also counted without it."}, {"for": ["at neighbouring atoms of two dimers in one row (Si–Cl and Ge–H)", "at the two atoms of one dimer (Si–Cl and Ge–H)", "with both atoms from the first of two neighbouring top atoms that aren't dimerised (SiH–Cl and GeH–H)", "with one atom from each of two neighbouring top atoms that aren't dimerised (SiH–Cl and GeH–H)"], "about": "Plane-wave PAW DFT on slabs in the DFT code, with no zero-point terms. A learned potential proposed the structures, r²SCAN+rVV10 converged them, and any other method is a single point on those. This sort of step missed our check against measurements. Against 6 measured barriers to the desorption of H₂ from Si, Ge and diamond, and of HCl and HBr from Ge, with zero-point terms added and the lowest of our mechanisms for each, r²SCAN+rVV10 was off by 0.33 eV on average (15% of their mean size), and too high in 4. On the same structures the error was 0.34 eV (15%) in HSE06-D3(BJ), 0.43 eV (19%) in rev-vdW-DF2, 0.49 eV (21%) in RPBE. Of 8 differences over 0.3 eV between those cases, r²SCAN+rVV10 had the right sign in 8, and was off by 0.63 eV (39%) on average. Most of the references rest on desorption peaks with an assumed prefactor, and are uncertain by about 15%. The largest misses, on diamond, are each for one mechanism. RPBE has no dispersion term, so can put a state that dispersion binds, as it does a large adsorbed molecule, far too high. The methods' agreement is therefore also counted without it. A value “on a cluster” is a hybrid's on the slab, corrected to the named method on a cluster that is cut from it, and so isn't independent of that hybrid's."}], "members": [{"member": "at facing atoms of two dimer rows (Si–Cl and Ge–H)", "note": "Its own record lists a doubt.", "r²SCAN+rVV10": 2.9, "HSE06-D3(BJ)": 2.91, "rev-vdW-DF2": 2.82, "RPBE": 2.46}, {"member": "at neighbouring atoms of two dimers in one row (Si–Cl and Ge–H)", "note": "Its own record lists a doubt.", "r²SCAN+rVV10": 2.86, "HSE06-D3(BJ)": 2.87, "rev-vdW-DF2": 2.74, "RPBE": 2.4}, {"member": "at the two atoms of one dimer (Si–Cl and Ge–H)", "r²SCAN+rVV10": 2.7, "CCSD(T) on a cluster": 2.7, "HSE06-D3(BJ)": 2.66, "rev-vdW-DF2": 2.38, "RPBE": 2.05, "ωB97M-V": 2.8}, {"member": "with both atoms from the first of two neighbouring top atoms that aren't dimerised (SiH–Cl and GeH–H)", "r²SCAN+rVV10": 2.35, "CCSD(T) on a cluster": 2.5, "HSE06-D3(BJ)": 2.33, "rev-vdW-DF2": 2.1, "RPBE": 1.7, "ωB97M-V": 2.5}, {"member": "with one atom from each of two neighbouring top atoms that aren't dimerised (SiH–Cl and GeH–H)", "r²SCAN+rVV10": 0.79, "CCSD(T) on a cluster": 0.78, "HSE06-D3(BJ)": 0.79, "rev-vdW-DF2": 0.73, "RPBE": 0.28, "ωB97M-V": 0.85}], "agreement": {"margin": 0.03, "all methods but RPBE and CCSD(T) on a cluster": {"on_each_member's_sign": {"agree": 5, "disagree": 0}, "on_each_pair's_order": {"agree": 10, "disagree": 0}}, "all methods": {"on_each_member's_sign": {"agree": 5, "disagree": 0}, "on_each_pair's_order": {"agree": 10, "disagree": 0}}, "HSE06-D3(BJ) against r²SCAN+rVV10": {"on_each_member's_sign": {"agree": 5, "disagree": 0}, "on_each_pair's_order": {"agree": 10, "disagree": 0}, "mean_difference": -0.008, "mean_absolute_difference_as_percent_of_the_mean_size": 0.7, "mean_absolute_difference_in_changes_between_members_as_percent_of_their_mean_size": 2.7}, "rev-vdW-DF2 against r²SCAN+rVV10": {"on_each_member's_sign": {"agree": 5, "disagree": 0}, "on_each_pair's_order": {"agree": 10, "disagree": 0}, "mean_difference": -0.166, "mean_absolute_difference_as_percent_of_the_mean_size": 7.2, "mean_absolute_difference_in_changes_between_members_as_percent_of_their_mean_size": 14.6}, "ωB97M-V against r²SCAN+rVV10": {"on_each_member's_sign": {"agree": 3, "disagree": 0}, "on_each_pair's_order": {"agree": 3, "disagree": 0}, "mean_difference": 0.103, "mean_absolute_difference_as_percent_of_the_mean_size": 5.3, "mean_absolute_difference_in_changes_between_members_as_percent_of_their_mean_size": 4.7}, "RPBE against r²SCAN+rVV10": {"on_each_member's_sign": {"agree": 5, "disagree": 0}, "on_each_pair's_order": {"agree": 10, "disagree": 0}, "mean_difference": -0.542, "mean_absolute_difference_as_percent_of_the_mean_size": 23.4, "mean_absolute_difference_in_changes_between_members_as_percent_of_their_mean_size": 12.9}, "CCSD(T) on a cluster against r²SCAN+rVV10": {"on_each_member's_sign": {"agree": 3, "disagree": 0}, "on_each_pair's_order": {"agree": 3, "disagree": 0}, "mean_difference": 0.0467, "mean_absolute_difference_as_percent_of_the_mean_size": 2.7, "mean_absolute_difference_in_changes_between_members_as_percent_of_their_mean_size": 8.4}}}]}